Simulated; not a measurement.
{"formula": "Ba2Mg15Zn2", "space_group": "R-3m", "property": "plasma frequency and Fermi velocity", "method": {"name": "r²SCAN", "program": "The DFT code and BoltzTraP2 26.3.1", "known_error": "In our tests on 28 metals, its plasma frequencies missed the measured ones by 13% in the median and were mostly too high, most of all in the magnets Fe and FeSn, at 1.7 and 2.6 times the measured."}, "notes": ["BoltzTraP2 interpolated the bands from 7391 irreducible k-points. The sums over the Fermi surface are at 300 K, without spin–orbit coupling. The plasma frequency is Drude's, unscreened. All electrons are taken to have one mean free path λ, which isn't calculated. Correlations that make electrons heavier are left out."], "values": {"plasma_frequency_eV": 3.21, "rms_fermi_velocity_1e5_m_per_s": 4.46, "resistivity_times_mean_free_path_1e-16_ohm_m2": 23.1, "lowest_plasma_frequency_eV": 2.97, "highest_plasma_frequency_eV": 3.65, "resistivity_times_mean_free_path_along_best_axis_1e-16_ohm_m2": 18.1, "resistivity_times_mean_free_path_along_worst_axis_1e-16_ohm_m2": 26.8}, "structure": {"cell": {"a": 10.467, "c": 15.342}, "sites": [["Ba", "6c", 0, 0, 0.3338], ["Mg", "9d", 0.5, 0, 0.5], ["Mg", "18f", 0.2874, 0, 0], ["Mg", "18h", 0.1647, 0.8353, 0.1791], ["Zn", "6c", 0, 0, 0.0888]], "relaxed_in": "r²SCAN", "starting_structure": "a calculated one from the Alexandria database"}, "ground_state": {"method": "r²SCAN", "program": "dft", "energy_above_hull_meV_per_atom": 60, "magnetic_order": "none"}, "notes_on_the_results": {"notes": ["The plasma frequency is 2.97 eV in the ab plane and 3.65 along c, with a root mean square of 3.21. On their own k-mesh, these sums have 0.51 states per eV and atom at the Fermi level.", "The resistivity times λ is 26.8 × 10⁻¹⁶ Ω m² in the ab plane and 18.1 along c, with a harmonic mean of 23.1."]}, "run_times": {"this_property": ["r²SCAN single point with band energies, 17 runs (19 atoms, 108 k-points): from 9 s (bands at 26 k-points) to 2.4 min (bands at 1,847 k-points) on 16 vCPUs, summing to 17 min.", "BoltzTraP2, band interpolation and Boltzmann transport, 6 runs (19 atoms, 8 bands): from 3 s (58 irreducible k-points) to 58 s (2,891 irreducible k-points) on 4 vCPUs (AMD EPYC), summing to 83 s.", "BoltzTraP2, band interpolation and Boltzmann transport (19 atoms, 8 bands, 7,391 irreducible k-points): 4.0 min on 32 vCPUs (AMD EPYC).", "Together these used 6.9 vCPU-hours."]}}